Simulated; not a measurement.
{"formula": "Zn", "space_group": "R-3m", "property": "plasma frequency and Fermi velocity", "method": {"name": "r²SCAN", "program": "The DFT code and BoltzTraP2 26.3.1", "known_error": "In our tests on 28 metals, its plasma frequencies missed the measured ones by 13% in the median and were mostly too high, most of all in the magnets Fe and FeSn, at 1.7 and 2.6 times the measured."}, "notes": ["BoltzTraP2 interpolated the bands from 1128 irreducible k-points. The sums over the Fermi surface are at 300 K, without spin–orbit coupling. The plasma frequency is Drude's, unscreened. All electrons are taken to have one mean free path λ, which isn't calculated. Correlations that make electrons heavier are left out."], "structure": {"cell": {"a": 2.593, "c": 22.573}, "sites": [["Zn", "3a", 0, 0, 0], ["Zn", "6c", 0, 0, 0.2217]], "relaxed_in": "r²SCAN", "starting_structure": "a calculated one from the Open Quantum Materials Database"}, "values": {"plasma_frequency_eV": 8.91, "rms_fermi_velocity_1e5_m_per_s": 15.4, "resistivity_times_mean_free_path_1e-16_ohm_m2": 9.85, "lowest_plasma_frequency_eV": 8.24, "highest_plasma_frequency_eV": 10.11, "resistivity_times_mean_free_path_along_best_axis_1e-16_ohm_m2": 8.41, "resistivity_times_mean_free_path_along_worst_axis_1e-16_ohm_m2": 10.8}, "measured": ["Measured on Zn (P63/mmc): plasma energy 10.01 eV.", "Measured on Zn (P63/mmc): plasma energy 10 eV."], "ground_state": {"method": "r²SCAN", "program": "dft", "energy_above_hull_meV_per_atom": 7, "magnetic_order": "none"}, "notes_on_the_results": {"notes": ["The plasma frequency is 8.24 eV in the ab plane and 10.11 along c, with a root mean square of 8.91. On their own k-mesh, these sums have 0.19 states per eV and atom at the Fermi level.", "The resistivity times λ is 10.8 × 10⁻¹⁶ Ω m² in the ab plane and 8.41 along c, with a harmonic mean of 9.85.", "The remaining notes are on the crystal's structure and ground state.", "Another structure of this formula, a measured one (COD 9008522) in space group P6_3/mmc, lies 7 meV per atom below the crystal."]}, "run_times": {"this_property": ["r²SCAN single point with band energies, 5 runs (3 atoms, 1,024 k-points): from 7 s (bands at 170 k-points) to 19 s (bands at 1,128 k-points) on 4 vCPUs (Intel Xeon), summing to 60 s.", "BoltzTraP2, band interpolation and Boltzmann transport, 3 runs (3 atoms, 4 bands): from 7 s (170 irreducible k-points) to 13 s (1,128 irreducible k-points) on 4 vCPUs (AMD EPYC), summing to 27 s.", "Together these used 5.8 vCPU-minutes."]}}